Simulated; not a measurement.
{"formula": "C14H13NO3S", "space_group": "P-1", "property": "relaxed structure and formation energy", "method": {"name": "r²SCAN+rVV10", "program": "dft", "known_error": "On molecular and organic crystals with hydrogen in our tests, none with a Hubbard U, it put 14 formation energies 0.1 eV per atom below their measured enthalpies, and made volumes 5% too small, on average. Its competing phases and elements may have used any of our builds. Put on one zero, their energies agreed within 0.13 meV per atom in nine of ten, but about one magnetic run in fifty ended in another state."}, "notes": ["DFT took every step of the relaxation. No distortion of lower symmetry was looked for, except any that an order of spins or orbitals brings, so the crystal may be unstable against one.", "The hull is built from a list of measured and predicted phases of these elements, in the same method. Most of those were relaxed by a learned potential and then loosely by DFT, which in a few left the potential's cell as it was.", "The formation energy leaves out zero-point energy, which matters with so much hydrogen, and in our tests those of compounds rich in N–H bonds lay 0.06 to 0.19 eV per atom below their measured enthalpies.", "The cohesive energy is relative to free atoms, and not to free molecules.", "An organic compound can lie far above the hull and still keep, since its bonds change only over high barriers.", "The groups are judged by their atoms' distances, and leave out bonds to metals.", "A label such as C1 counts that element's sites, in the structure's order.", "The formation energy is relative to graphite, H₂ molecules, O₂ molecules, N₂ molecules and orthorhombic S₈.", "Our list of phases has no other structure of this formula, so none was compared.", "In a crystal of molecules, the gap in r²SCAN+rVV10 was typically 35 to 45% narrower than by G₀W₀ in our tests."], "values": {"formation_energy_eV_per_atom": -0.181, "energy_above_hull_meV_per_atom": 215, "cohesive_energy_eV_per_atom": 5.02, "band_gap_eV": 2.89, "gap_is_direct": false, "least_direct_gap_eV": 2.96, "density_g_per_cm3": 1.51, "volume_Å3_per_atom": 9.46, "magnetic_order": "none", "covalent_groups_of_non_metals_per_formula_unit": {"C14H13NO3S": 1}, "dimensions_of_bonding": 0, "is_polar": false, "nearest_neighbours_Å": {"H–N": 1.04, "C–H": 1.08, "C–O": 1.24, "C–C": 1.38, "C–N": 1.4, "O–S": 1.44}, "neighbours": {"C1, C3, C4, C7, C9, C10, C12, C13 and C14": "1 H at 1.08 Å and 2 C at 1.38 to 1.40 Å (C–C–C 119 to 122°)", "C2": "2 C at 1.39 Å (122° apart) and 1 S at 1.76 Å", "C5": "3 H at 1.09 Å and 1 C at 1.50 Å", "C6": "1 O at 1.24 Å and 2 C at 1.47 and 1.50 Å", "C8": "3 C (1 at 1.40, 1 at 1.42 and 1 at 1.47 Å)", "C11": "1 N at 1.40 Å and 2 C at 1.40 and 1.42 Å", "H1, H2, H3, H4, H5, H6, H7, H8, H10, H11, H12 and H13": "1 C at 1.08 to 1.09 Å", "H9": "1 N at 1.04 Å, facing 1 O at 1.70 Å (N–H···O 142°)", "O1": "1 C at 1.24 Å", "O2 and O3": "1 S at 1.44 Å", "N": "1 H at 1.04 Å, 1 C at 1.40 Å and 1 S at 1.64 Å (C–N–S 125°)", "S": "2 O at 1.44 Å (119° apart), 1 N at 1.64 Å and 1 C at 1.76 Å"}, "lowest_mixture_of_other_formulas": [{"formula": "C", "share_of_atoms": 0.414}, {"formula": "H2O", "space_group": "R-3", "share_of_atoms": 0.281, "formation_energy_eV_per_atom": -1.067, "structure_is_from": "the Materials Project"}, {"formula": "(NH4)2S", "space_group": "Fm-3m", "share_of_atoms": 0.129, "formation_energy_eV_per_atom": -0.377, "structure_is_from": "OQMD"}, {"formula": "CH4", "space_group": "I-43m", "share_of_atoms": 0.117, "formation_energy_eV_per_atom": -0.258, "structure_is_from": "the Materials Project"}, {"formula": "(NH4)2S5", "space_group": "P2_1/c", "share_of_atoms": 0.059, "formation_energy_eV_per_atom": -0.3, "structure_is_from": "the Materials Project"}], "energy_above_that_mixture_meV_per_atom": 215}, "structure": {"cell": {"a": 7.843, "b": 8.469, "c": 9.973, "alpha": 88.23, "beta": 66.68, "gamma": 84.33}, "sites": [["C", "2i", 0.0448, 0.0526, 0.3279], ["C", "2i", 0.0707, 0.2062, 0.3558], ["C", "2i", 0.0791, 0.6793, 0.5816], ["C", "2i", 0.1362, 0.9865, 0.6361], ["C", "2i", 0.12, 0.8101, 0.9983], ["C", "2i", 0.1756, 0.6711, 0.074], ["C", "2i", 0.2586, 0.72, 0.5457], ["C", "2i", 0.2423, 0.5181, 0.9951], ["C", "2i", 0.2396, 0.5034, 0.8565], ["C", "2i", 0.2868, 0.8734, 0.5737], ["C", "2i", 0.312, 0.3846, 0.0539], ["C", "2i", 0.3009, 0.3632, 0.7773], ["C", "2i", 0.3696, 0.2333, 0.8362], ["C", "2i", 0.3755, 0.2433, 0.9728], ["H", "2i", 0.0095, 0.7847, 0.9637], ["H", "2i", 0.0571, 0.559, 0.563], ["H", "2i", 0.0713, 0.9112, 0.0728], ["H", "2i", 0.1573, 0.1066, 0.6566], ["H", "2i", 0.1624, 0.9641, 0.2814], ["H", "2i", 0.1883, 0.6047, 0.81], ["H", "2i", 0.2394, 0.8392, 0.9004], ["H", "2i", 0.296, 0.3555, 0.6706], ["H", "2i", 0.2675, 0.5138, 0.2336], ["H", "2i", 0.3758, 0.6315, 0.498], ["H", "2i", 0.4275, 0.9024, 0.5485], ["H", "2i", 0.4214, 0.1228, 0.7755], ["H", "2i", 0.4324, 0.1426, 0.0163], ["O", "2i", 0.1677, 0.6888, 0.199], ["O", "2i", 0.3023, 0.3421, 0.435], ["O", "2i", 0.4291, 0.1277, 0.247], ["N", "2i", 0.3227, 0.4021, 0.1892], ["S", "2i", 0.2971, 0.2622, 0.3115]], "relaxed_in": "r²SCAN+rVV10", "before_relaxation": {"source": "a measured one from the Crystallography Open Database", "space_group": "P-1", "cell": {"a": 7.991, "b": 8.686, "c": 10.07, "alpha": 88.02, "beta": 68.67, "gamma": 83.42}, "sites": [["C", "2i", 0.0639, 0.0499, 0.3191], ["C", "2i", 0.0755, 0.1999, 0.3537], ["C", "2i", 0.0762, 0.6966, 0.5825], ["C", "2i", 0.1061, 0.997, 0.6499], ["C", "2i", 0.1442, 0.7937, 0.9806], ["C", "2i", 0.1944, 0.6599, 0.0612], ["C", "2i", 0.2442, 0.7457, 0.5531], ["C", "2i", 0.2514, 0.5054, 0.9926], ["C", "2i", 0.2537, 0.485, 0.8549], ["C", "2i", 0.2578, 0.8955, 0.5869], ["C", "2i", 0.3064, 0.3756, 0.0606], ["C", "2i", 0.3068, 0.344, 0.7857], ["C", "2i", 0.359, 0.2184, 0.8538], ["C", "2i", 0.3604, 0.2329, 0.9897], ["H", "2i", 0.0419, 0.7735, 0.958], ["H", "2i", 0.0653, 0.5963, 0.5599], ["H", "2i", 0.1139, 0.8861, 0.038], ["H", "2i", 0.1175, 0.0975, 0.6718], ["H", "2i", 0.1676, 0.9821, 0.2762], ["H", "2i", 0.2182, 0.5696, 0.8084], ["H", "2i", 0.2443, 0.8076, 0.8941], ["H", "2i", 0.3073, 0.3338, 0.694], ["H", "2i", 0.3274, 0.4862, 0.2181], ["H", "2i", 0.3481, 0.678, 0.5107], ["H", "2i", 0.3714, 0.9279, 0.5666], ["H", "2i", 0.3939, 0.1224, 0.808], ["H", "2i", 0.3975, 0.1471, 0.0341], ["O", "2i", 0.1874, 0.6828, 0.1827], ["O", "2i", 0.2845, 0.3451, 0.4409], ["O", "2i", 0.4223, 0.1354, 0.2643], ["N", "2i", 0.3109, 0.3954, 0.1971], ["S", "2i", 0.288, 0.2634, 0.3192]]}}, "measured": ["Measured at 295 K: a = 7.991 Å, b = 8.686 Å, c = 10.070 Å, α = 88.02°, β = 68.67° and γ = 83.42° (Saravanan et al., Acta Crystallographica E, 2009; COD 2223136). The relaxed volume is 6.4% smaller. In the measured cell, the relaxed fractional coordinates put every atom but H within 0.28 Å of its measured place, and every H within 0.49 Å. A measured place of H is often rough, above all where it was found with X-rays, which hardly see H and put it too near the atom that it is bonded to."], "notes_on_the_results": {"notes": ["Its volume ends 6% smaller than in the measured structure from which it began. The calculation leaves out thermal and zero-point expansion.", "The strongest bonds, judged by their lengths, form separate C₁₄H₁₃O₃NS groups, and the shortest contact between those is H–H at 2.09 Å. Between atoms other than H it is C–O at 3.26 Å.", "No moments survive from a start with parallel spins.", "The band gap is indirect, from the zone-boundary point k = (0.5, 0.5, 0) to Γ. The least direct gap lies at a point near k = (0.03, 0.13, −0.18). Here k is in the reciprocal axes of the conventional cell."]}, "run_times": {"relaxation_and_ground_state": ["The learned potential PET-MAD, first guess at the structure, which DFT may not use (64 atoms): 51 s on 4 vCPUs (AMD EPYC).", "r²SCAN+rVV10 single point, 2 runs (64 atoms, 18 k-points, spin-polarised): 18 to 20 s each on 16 vCPUs (Intel Xeon).", "r²SCAN+rVV10 relaxation, 6 runs (64 atoms): from 14 s (18 k-points, 2 steps) to 68 s (18 k-points, 19 steps) on 16 vCPUs (Intel Xeon), summing to 3.8 min.", "r²SCAN+rVV10 single point with band energies, 2 runs (64 atoms, 3×3×3 k-mesh): 11 s (bands at 53 k-points) and 41 s (bands at 94 k-points) on 16 vCPUs.", "Together these used 89 vCPU-minutes."]}}